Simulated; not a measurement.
{"material": "amorphous SiO₂/largely crystalline HfO₂ with an oxide layer of 50% Bi and 50% Ca", "family": "dipole layers between amorphous silica and largely crystalline hafnia", "design": {"dopant": "Ca", "codopant": "Bi", "share": 50}, "added_cations_1e14_per_cm2": {"Bi": 3.63, "Ca": 3.63}, "method": "Learned potentials made this structure. NEP89 quenched the two films, and PET-MAD relaxed them, and then, with every mass set to 25 u, melted the middle of the stack at 5000 K, held it at 3200 K for 4.5 ps, cooled it to 1400 K in 9 ps and then to 100 K, and relaxed it. r²SCAN at 500 eV (PAW, Γ point, dipole correction) then relaxed it for up to 12 steps, towards 0.12 eV/Å. Atoms tagged 0 stayed where the potentials put them, and those tagged 2 moved as one body. The undoped stacks' and crystalline oxides' values were calculated beforehand in the DFT code, with the same PAW files. A threshold shift is the vacuum step of a blank, which is the same stack with a layer of HfO₂, less this stack's.", "check_against_measurements": "This method missed its check: for six elements, differences between mean shifts were 0.32 V off, where 0.25 was allowed and predicting no change gives 0.44. That supports a large change's direction, and not its size. The other quantities are unchecked. No measured shift was compared for Bi. No measured shift was compared for Ca.", "limits": "There is no silicon channel, gate metal or fixed charge, and the layer was put at the interface by hand. The potentials have no explicit long-range electrostatics. PET-MAD's energies favour large dipoles more than r²SCAN's do, so it probably exaggerates differences between layers. The slab's free faces can set its gap. The melt's height is fixed by an assumed volume for each oxide, which the added thickness mostly repeats.", "note": "This is one small glass. Its step scatters from glass to glass by 0.6 to 1.2 V, depending on the layer, so only the mean of many is a prediction. A state's shares are as the DFT code divides it among the atoms, and another division would give other shares.", "zero_of_the_shifts": "The blank only adds HfO₂ to HfO₂, which should shift nothing, yet its vacuum step lies 0.26 ± 0.05 V from that of the stack with no layer, for an unknown cause. So the zero of these shifts is unsure by about that much, and those from the blank were mostly more negative than the measured ones.", "threshold_shift_of_all_cells_V": {"mean": -0.897, "standard_error": 0.081, "cells": 127, "mean_from_the_stack_with_no_layer": -0.626}, "r2SCAN": {"vacuum_step_hafnia_less_silica_eV": -0.77, "slab_gap_eV": 3.143, "highest_filled_state_shares": {"Si": 0.0, "O": 0.96, "Hf": 0.04, "Ca": 0.0, "Bi": 0.0}, "lowest_empty_state_shares": {"Si": 0.02, "O": 0.44, "Hf": 0.06, "Ca": 0.0, "Bi": 0.48}, "threshold_shift_V": -0.923, "largest_force_left_eV_per_angstrom": 0.069, "dopants": {"Bi": {"effective_coordination_number": 4.12, "oxygen_bond_angstrom": 2.233, "share_of_its_oxygens_on_Si": 0.6, "share_of_its_oxygens_on_Hf": 0.4}, "Ca": {"effective_coordination_number": 4.95, "oxygen_bond_angstrom": 2.359, "share_of_its_oxygens_on_Si": 0.5, "share_of_its_oxygens_on_Hf": 0.56}}, "Si_O_Si_bridges": 41, "oxygens_on_one_Si": 14, "O_O_bonds": 0}, "structure_from_the_learned_potentials": {"cell_angstrom": [10.5, 10.5, 29.0], "elements": "Si O O O O O Si O O O O O Si Si O Si O O O Si O O O Si O Si Si Si O O Si Si O Si Si Si O O O Si Si O Si O O Si O O O O O Si O Si O O O O Si O Si O Si O O O O O O O O O O O O O O O Hf Hf O O O O O Hf Hf Hf Hf O O O O O O O Hf O Hf Hf O Hf O Hf Hf O O O O O Hf O O O O O O Hf O O O Hf O O Hf Hf O Hf O O Hf O Hf Hf O Hf O O O O O O Hf Hf Ca O Ca Bi O O O O O O O Bi Ca Bi Bi O Ca O", "tags": "110111110011111110000100100001110110001000001000001010101010001011100111111222121221212111212211212222212221112112122112121111122212212211122211111111111111111111", "positions_angstrom": [[10.076, 0.957, 11.439], [1.651, 4.655, 13.044], [5.498, 1.942, 7.68], [4.971, 8.498, 11.868], [8.543, 0.385, 11.335], [3.592, 7.818, 9.861], [2.489, 6.715, 9.34], [0.086, 3.503, 14.991], [8.62, 5.064, 6.58], [3.021, 6.167, 7.886], [4.155, 1.882, 14.561], [7.217, 2.213, 12.757], [5.156, 7.873, 10.402], [7.226, 0.66, 12.233], [5.038, 3.031, 11.517], [9.555, 4.366, 16.048], [7.312, 4.446, 11.3], [2.45, 4.68, 5.677], [6.457, 4.384, 7.909], [3.416, 8.642, 6.141], [3.221, 0.674, 7.32], [8.16, 5.854, 9.176], [1.993, 8.897, 6.937], [6.089, 3.212, 6.857], [7.789, 6.894, 17.25], [8.752, 9.887, 7.202], [2.376, 6.126, 6.371], [6.188, 8.374, 7.692], [5.011, 3.895, 5.854], [3.864, 1.448, 9.763], [2.197, 5.939, 12.243], [4.584, 1.519, 11.205], [9.232, 0.253, 5.902], [7.499, 5.951, 10.662], [10.487, 2.146, 14.039], [0.744, 7.982, 7.463], [3.233, 3.182, 7.672], [9.786, 8.64, 7.374], [1.111, 7.547, 9.007], [7.53, 5.58, 7.696], [8.826, 3.444, 6.481], [0.48, 1.343, 7.52], [0.002, 1.269, 5.96], [3.533, 9.895, 5.11], [2.286, 5.698, 10.581], [3.462, 3.5, 6.073], [7.404, 2.807, 6.01], [4.726, 8.61, 7.074], [8.807, 0.345, 8.521], [3.287, 2.171, 5.166], [5.953, 4.329, 13.609], [3.953, 1.818, 8.221], [3.396, 0.938, 12.179], [2.821, 0.724, 5.713], [1.603, 1.755, 13.991], [9.991, 2.781, 5.553], [5.879, 0.562, 11.31], [9.069, 2.975, 8.023], [6.411, 3.53, 12.266], [6.768, 6.92, 7.274], [9.789, 1.638, 8.58], [0.836, 6.633, 6.533], [3.064, 0.996, 13.794], [7.237, 9.408, 7.028], [6.052, 8.64, 9.284], [10.411, 1.733, 10.049], [10.051, 2.209, 12.511], [3.229, 7.18, 5.46], [1.272, 0.677, 5.199], [8.23, 6.946, 11.651], [0.504, 10.216, 11.85], [5.872, 6.4, 10.534], [3.647, 5.277, 20.259], [1.383, 0.269, 18.572], [6.302, 5.585, 19.886], [10.098, 5.39, 23.84], [2.041, 5.396, 23.88], [7.609, 3.648, 22.072], [2.521, 2.018, 18.505], [0.893, 0.14, 23.46], [8.544, 8.843, 20.222], [10.136, 3.639, 21.883], [2.042, 8.889, 23.88], [9.685, 1.048, 14.873], [4.843, 5.402, 23.821], [8.718, 0.008, 19.158], [3.474, 8.894, 22.345], [2.744, 5.292, 18.294], [5.898, 7.52, 16.933], [3.882, 9.062, 20.099], [4.844, 1.901, 23.823], [9.894, 7.304, 18.606], [10.135, 7.142, 21.884], [4.884, 7.146, 21.863], [9.142, 1.88, 19.959], [3.65, 1.914, 20.266], [8.726, 5.397, 22.368], [1.238, 8.54, 16.765], [8.726, 1.898, 22.367], [0.894, 7.142, 23.462], [7.612, 7.149, 22.072], [6.134, 0.15, 23.455], [4.843, 8.899, 23.819], [2.61, 9.144, 18.403], [0.895, 3.641, 23.462], [2.355, 0.142, 22.062], [4.883, 3.645, 21.867], [2.04, 2.23, 16.612], [3.974, 0.455, 18.15], [2.556, 7.204, 18.965], [6.136, 3.648, 23.455], [6.867, 0.05, 18.782], [9.556, 3.796, 17.571], [7.283, 5.399, 23.884], [3.974, 3.588, 18.196], [2.358, 3.645, 22.065], [10.099, 8.898, 23.839], [8.056, 10.266, 15.368], [8.118, 4.192, 15.359], [2.045, 1.891, 23.879], [4.985, 6.822, 15.23], [6.136, 7.149, 23.452], [4.625, 6.144, 17.896], [10.112, 5.87, 15.924], [4.673, 7.076, 19.779], [9.917, 3.679, 19.555], [3.902, 8.648, 16.891], [3.475, 1.894, 22.348], [7.286, 1.901, 23.89], [7.608, 0.151, 22.073], [5.24, 3.892, 19.841], [7.283, 8.901, 23.885], [3.474, 5.397, 22.347], [9.773, 7.652, 16.691], [2.355, 7.144, 22.06], [8.726, 8.9, 22.366], [6.222, 2.237, 19.815], [8.904, 5.263, 20.178], [2.323, 5.607, 16.358], [4.882, 0.148, 21.866], [10.103, 1.891, 23.836], [10.134, 0.138, 21.88], [8.09, 6.992, 19.373], [5.216, 0.513, 19.787], [2.565, 9.153, 11.854], [1.362, 7.331, 12.475], [9.704, 8.3, 12.618], [6.245, 3.402, 15.626], [3.689, 6.219, 12.884], [6.509, 9.182, 16.024], [6.838, 1.428, 15.761], [7.325, 10.147, 13.466], [6.207, 8.016, 18.944], [1.397, 3.758, 19.079], [9.284, 8.662, 14.939], [2.766, 7.566, 15.345], [0.747, 0.273, 16.312], [5.69, 6.736, 13.221], [2.481, 3.838, 14.938], [9.195, 10.027, 17.267], [4.847, 0.185, 16.051], [2.945, 9.991, 14.346]]}, "structure_after_r2SCAN": {"cell_angstrom": [10.5, 10.5, 29.0], "elements": "Si O O O O O Si O O O O O Si Si O Si O O O Si O O O Si O Si Si Si O O Si Si O Si Si Si O O O Si Si O Si O O Si O O O O O Si O Si O O O O Si O Si O Si O O O O O O O O O O O O O O O Hf Hf O O O O O Hf Hf Hf Hf O O O O O O O Hf O Hf Hf O Hf O Hf Hf O O O O O Hf O O O O O O Hf O O O Hf O O Hf Hf O Hf O O Hf O Hf Hf O Hf O O O O O O Hf Hf Ca O Ca Bi O O O O O O O Bi Ca Bi Bi O Ca O", "tags": "110111110011111110000100100001110110001000001000001010101010001011100111111222121221212111212211212222212221112112122112121111122212212211122211111111111111111111", "positions_angstrom": [[10.091, 1.059, 11.456], [1.652, 4.768, 13.055], [5.498, 1.942, 7.68], [4.965, 8.581, 11.839], [8.547, 0.535, 11.334], [3.601, 7.863, 9.826], [2.502, 6.746, 9.337], [0.126, 3.645, 14.984], [8.62, 5.064, 6.58], [3.021, 6.167, 7.886], [4.226, 2.014, 14.516], [7.205, 2.32, 12.791], [5.152, 7.928, 10.388], [7.244, 0.771, 12.256], [5.055, 3.113, 11.484], [9.62, 4.537, 16.027], [7.328, 4.514, 11.295], [2.45, 4.68, 5.677], [6.457, 4.384, 7.909], [3.416, 8.642, 6.141], [3.221, 0.674, 7.32], [8.159, 5.879, 9.169], [1.993, 8.897, 6.937], [6.089, 3.212, 6.857], [7.901, 7.069, 17.236], [8.752, 9.887, 7.202], [2.376, 6.126, 6.371], [6.188, 8.374, 7.692], [5.011, 3.895, 5.854], [3.887, 1.458, 9.764], [2.194, 6.042, 12.245], [4.609, 1.592, 11.2], [9.232, 0.253, 5.902], [7.504, 6.013, 10.654], [10.547, 2.304, 14.021], [0.744, 7.982, 7.463], [3.233, 3.182, 7.672], [9.786, 8.64, 7.374], [1.114, 7.559, 9.004], [7.53, 5.58, 7.696], [8.826, 3.444, 6.481], [0.48, 1.343, 7.52], [0.002, 1.269, 5.96], [3.533, 9.895, 5.11], [2.32, 5.753, 10.597], [3.462, 3.5, 6.073], [7.404, 2.807, 6.01], [4.726, 8.61, 7.074], [8.807, 0.345, 8.521], [3.287, 2.171, 5.166], [5.947, 4.449, 13.588], [3.953, 1.818, 8.221], [3.42, 1.029, 12.175], [2.821, 0.724, 5.713], [1.665, 1.938, 13.963], [9.991, 2.781, 5.553], [5.905, 0.643, 11.327], [9.069, 2.975, 8.023], [6.407, 3.624, 12.262], [6.768, 6.92, 7.274], [9.789, 1.638, 8.58], [0.836, 6.633, 6.533], [3.102, 1.141, 13.786], [7.237, 9.408, 7.028], [6.065, 8.674, 9.275], [10.438, 1.766, 10.033], [10.089, 2.338, 12.495], [3.229, 7.18, 5.46], [1.272, 0.677, 5.199], [8.227, 7.027, 11.628], [0.5, 10.311, 11.884], [5.872, 6.457, 10.535], [3.776, 5.466, 20.234], [1.485, 0.466, 18.542], [6.429, 5.78, 19.845], [10.254, 5.594, 23.815], [2.197, 5.599, 23.854], [7.766, 3.851, 22.046], [2.635, 2.205, 18.483], [1.049, 0.344, 23.435], [8.691, 9.037, 20.192], [10.292, 3.843, 21.858], [2.199, 9.093, 23.854], [9.766, 1.19, 14.854], [4.999, 5.605, 23.796], [8.854, 0.205, 19.15], [3.63, 9.098, 22.32], [2.849, 5.47, 18.304], [6.015, 7.688, 16.932], [4.01, 9.274, 20.066], [5.001, 2.105, 23.798], [10.013, 7.439, 18.584], [10.291, 7.345, 21.858], [5.04, 7.35, 21.838], [9.268, 2.084, 19.941], [3.778, 2.115, 20.232], [8.882, 5.601, 22.342], [1.332, 8.707, 16.768], [8.882, 2.101, 22.342], [1.05, 7.346, 23.437], [7.768, 7.353, 22.047], [6.29, 0.353, 23.43], [4.999, 9.103, 23.794], [2.715, 9.33, 18.39], [1.051, 3.845, 23.437], [2.511, 0.345, 22.036], [5.039, 3.848, 21.842], [2.136, 2.417, 16.583], [4.082, 0.654, 18.113], [2.692, 7.395, 18.954], [6.292, 3.852, 23.429], [7.004, 0.238, 18.789], [9.649, 3.988, 17.556], [7.439, 5.603, 23.859], [4.086, 3.783, 18.164], [2.514, 3.848, 22.04], [10.255, 9.102, 23.814], [8.149, 10.415, 15.379], [8.164, 4.389, 15.362], [2.201, 2.095, 23.854], [5.072, 6.997, 15.223], [6.292, 7.353, 23.426], [4.734, 6.334, 17.876], [10.2, 6.033, 15.873], [4.792, 7.273, 19.759], [10.034, 3.876, 19.545], [4.003, 8.823, 16.887], [3.631, 2.098, 22.322], [7.442, 2.104, 23.864], [7.764, 0.355, 22.048], [5.367, 4.082, 19.813], [7.439, 9.104, 23.86], [3.63, 5.6, 22.322], [9.871, 7.805, 16.68], [2.511, 7.348, 22.035], [8.882, 9.104, 22.341], [6.331, 2.428, 19.78], [9.037, 5.458, 20.162], [2.412, 5.772, 16.364], [5.038, 0.351, 21.841], [10.259, 2.095, 23.811], [10.29, 0.342, 21.855], [8.21, 7.178, 19.37], [5.332, 0.699, 19.756], [2.571, 9.26, 11.881], [1.356, 7.434, 12.429], [9.715, 8.361, 12.631], [6.307, 3.546, 15.619], [3.673, 6.363, 12.917], [6.592, 9.36, 16.033], [6.925, 1.588, 15.762], [7.363, 10.266, 13.489], [6.323, 8.213, 18.924], [1.51, 3.943, 19.06], [9.355, 8.807, 14.925], [2.861, 7.716, 15.374], [0.854, 0.437, 16.284], [5.7, 6.829, 13.205], [2.555, 4.001, 14.936], [9.297, 10.185, 17.252], [4.931, 0.347, 16.013], [2.942, 10.151, 14.36]]}, "run_times": ["melt and quench of 2 cells with the learned potential PET-MAD, 64 runs (162 atoms): 3,067 to 6,773 s each on 4 vCPUs (AMD EPYC, Intel Xeon).", "r²SCAN relaxation, 128 runs (162 atoms): 112 to 903 s each on 16 vCPUs (AMD EPYC, Intel Xeon).", "HSE06 single point, 4 runs (162 atoms): 463 to 796 s each on 16 vCPUs (AMD EPYC)."]}